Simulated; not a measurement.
{"formula": "Mo4Co3", "space_group": "P6/mmm", "property": "orbital make-up of the electronic states", "method": {"name": "r²SCAN, with Löwdin's projections of the states", "program": "our DFT code", "known_error": "In our tests on 61 crystals, our DFT code and VASP agreed within 0.05 eV on a centre and 1 point on a share nine times in ten, but another choice of orbitals often changes a share by 10 to 60% of itself, and typically moves a centre by 0.1 eV, or by 0.3 for an early metal's d and 0.7 for a metal's p."}, "notes": ["Our DFT code projects the states on free atoms' orbitals, made orthogonal by Löwdin's method, and our own script averages over energy, so counts and shares are approximate.", "A shell's centre is the mean energy of the middle 80% of its filled states, over all its element's atoms, and its marks are the means around their 10% and 90% points. Its count includes its share of the bonds, so a formally empty shell has one too.", "Energies are from the Fermi level, and states are counted down to −12 eV, or −17 for Mo 4d. A shell may have gaps between its marks, so its centre is a mean and needn't be a level. Weight in a distant band can pull a mark far out, and the centre too.", "Densities of states are of both spins, and are converged to about 5%, except beside narrow peaks and in dips. Those at the Fermi level are averaged over about 0.1 eV, so beside a steep edge they take in its tail.", "The rest of the states lies in shells that aren't named, such as most elements' outer s, or in no orbital, as between the atoms. Most metals' empty p shells aren't projected on, so their neighbours' counts and shares take in part of that weight.", "The remaining notes are on the crystal's structure and ground state.", "r²SCAN puts the magnetic metals Cr, Fe and Co too low in energy beside many of their compounds, so one that has been made can seem unstable, most of all where that element is among its competing phases.", "r²SCAN can give a metal moments that are too large, or that the real one lacks, and can choose the wrong order."], "structure": {"cell": {"a": 4.731, "c": 4.858}, "sites": [["Mo", "2c", "1/3", "2/3", 0], ["Mo", "2e", 0, 0, 0.2428], ["Co", "3g", 0.5, 0, 0.5]], "relaxed_in": "r²SCAN", "starting_structure": "a calculated one from the Alexandria database"}, "values": {"filled_shells": {"Mo 4d": {"electrons_per_atom": 5.3, "centre_eV": -2.75, "lower_mark_eV": -5.0, "upper_mark_eV": -0.6}, "Co 3d": {"electrons_per_atom": 7.7, "centre_eV": -2.78, "lower_mark_eV": -4.7, "upper_mark_eV": -0.8}}, "states_at_the_fermi_level_per_eV_per_atom": 0.72, "mean_states_per_eV_per_atom_in_ranges_from_the_fermi_level": {"−1.5 to 0 eV": 1.01, "−0.3 to 0 eV": 0.98, "0 to 0.3 eV": 0.83, "0 to 1.5 eV": 1.04}, "shares_at_the_fermi_level_percent": {"Mo 4d": 52, "Co 3d": 41, "the rest": 7}, "states_at_the_fermi_level_per_eV_per_atom_of_its_element": {"Mo 4d": 0.65, "Co 3d": 0.69}}, "ground_state": {"method": "r²SCAN", "program": "our DFT code", "energy_above_hull_meV_per_atom": 121, "magnetic_order": "ferromagnetic"}, "notes_on_the_results": {"notes": ["Within 1.5 eV of the Fermi level the density of states, per eV and atom and averaged over about 0.1 eV, is highest (1.46) at +0.45 eV. Within 1.5 eV of the Fermi level it is lowest (0.71) at +0.05 eV."]}, "run_times": {"this_property": ["Our DFT code, r²SCAN single point with density of states (7 atoms, 567 k-points, 3,584-point k-mesh for the density of states, spin-polarised): 19 s on 16 vCPUs (AMD EPYC)."]}}